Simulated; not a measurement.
{"formula": "Ba5AgIn4", "space_group": "P4/mmm", "property": "orbital make-up of the electronic states", "method": {"name": "r²SCAN, with Löwdin's projections of the states", "program": "our DFT code", "known_error": "In our tests on 61 crystals, our DFT code and VASP agreed within 0.05 eV on a centre and 1 point on a share nine times in ten, but another choice of orbitals often changes a share by 10 to 60% of itself, and typically moves a centre by 0.1 eV, or by 0.3 for an early metal's d and 0.7 for a metal's p."}, "notes": ["Our DFT code projects the states on free atoms' orbitals, made orthogonal by Löwdin's method, and our own script averages over energy, so counts and shares are approximate.", "A shell's centre is the mean energy of the middle 80% of its filled states, over all its element's atoms, and its marks are the means around their 10% and 90% points. Its count includes its share of the bonds, so a formally empty shell has one too.", "Energies are from the Fermi level, and states are counted down to −12 eV, or −17 for Ba 5p, In 5s and In 5p. A shell may have gaps between its marks, so its centre is a mean and needn't be a level. Weight in a distant band can pull a mark far out, and the centre too.", "Densities of states are of both spins, and are converged to about 5%, except beside narrow peaks and in dips. Those at the Fermi level are averaged over about 0.1 eV, so beside a steep edge they take in its tail.", "The rest of the states lies in shells that aren't named, such as most elements' outer s, or in no orbital, as between the atoms. Most metals' empty p shells aren't projected on, so their neighbours' counts and shares take in part of that weight.", "The empty d shell of Ba is projected on for the shares, and not for the counts.", "The d shell of Ba is wide enough to take in part of the neighbours' states, so its weight at the Fermi level can be too high.", "These states are calculated without spin–orbit coupling, which would split Ba 5p and In 5p."], "values": {"filled_shells": {"Ba 5p": {"electrons_per_atom": 6.0, "centre_eV": -14.12, "lower_mark_eV": -14.5, "upper_mark_eV": -13.8}, "Ag 4d": {"electrons_per_atom": 9.9, "centre_eV": -4.7, "lower_mark_eV": -4.8, "upper_mark_eV": -4.6}, "In 5s": {"electrons_per_atom": 1.7, "centre_eV": -5.01, "lower_mark_eV": -5.7, "upper_mark_eV": -3.6}, "In 5p": {"electrons_per_atom": 2.6, "centre_eV": -0.99, "lower_mark_eV": -4.8, "upper_mark_eV": -0.2}}, "states_at_the_fermi_level_per_eV_per_atom": 0.67, "mean_states_per_eV_per_atom_in_ranges_from_the_fermi_level": {"−1.5 to 0 eV": 0.78, "−0.3 to 0 eV": 0.73, "0 to 0.3 eV": 0.72, "0 to 1.5 eV": 0.72}, "shares_at_the_fermi_level_percent": {"In 5p": 43, "Ba 5d": 42, "In 5s": 2, "the rest": 12}, "states_at_the_fermi_level_per_eV_per_atom_of_its_element": {"Ba 5d": 0.57, "Ag 4d": 0.018, "In 5s": 0.041, "In 5p": 0.71}}, "structure": {"cell": {"a": 4.23, "c": 21.139}, "sites": [["Ba", "1a", 0, 0, 0], ["Ba", "2g", 0, 0, 0.2026], ["Ba", "2g", 0, 0, 0.4035], ["Ag", "1d", 0.5, 0.5, 0.5], ["In", "2h", 0.5, 0.5, 0.1045], ["In", "2h", 0.5, 0.5, 0.3018]], "relaxed_in": "r²SCAN", "starting_structure": "a calculated one from the Alexandria database"}, "ground_state": {"method": "r²SCAN", "program": "our DFT code", "energy_above_hull_meV_per_atom": 59, "magnetic_order": "none"}, "notes_on_the_results": {"notes": ["Within 1.5 eV of the Fermi level the density of states, per eV and atom and averaged over about 0.1 eV, is highest (1.25) at the upper end of that range. Within 1.5 eV of the Fermi level it is lowest (0.44) at the lower end of that range."]}, "run_times": {"this_property": ["Our DFT code, r²SCAN single point with density of states, 2 runs (10 atoms, 243 k-points, 1,024-point k-mesh for the density of states): 30 to 35 s each on 16 vCPUs (AMD EPYC).", "Of these, the runs added for the analysis of the shells (methods run: r²SCAN) used 9.3 vCPU-minutes.", "Of these, the runs added for the analysis of the Fermi level (methods run: r²SCAN) used 8.0 vCPU-minutes.", "A calculation may also rest on runs that weren't added for it."]}}